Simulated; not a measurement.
{"formula": "Y2Ru5Al9", "space_group": "I4/mmm", "property": "Bader charges", "method": {"name": "r²SCAN, with Bader's analysis of the density", "program": "our DFT code", "known_error": "In our tests on over 100 crystals, our DFT code's and VASP's mean charges of an element differed by 0.01 e in the median, and by about 0.3 e at most, in perchlorates, where our DFT code's match a calculation with all the electrons."}, "notes": ["Sites are numbered by element in the order of the structure's list, and are given only where an element's atoms differ by 0.05 e or more.", "A Bader charge is not an oxidation state: in a salt it's usually smaller, and in an alloy it also counts how the atoms share the space.", "Our own script averages the atoms' charges, and gives any maximum of the density on a bond between two like atoms of a non-metal or metalloid to those atoms.", "Electrons between the atoms, as in an electride, count as an atom's unless the density has a maximum there."], "values": {"mean_charges_e": {"Y": 1.53, "Ru": -3.15, "Al": 1.41}, "charges_of_unlike_sites_e": {"Ru1": -3.25, "Ru2": -3.75, "Ru3": -2.49, "Al1": 1.01, "Al2": 1.46}, "mean_basin_volumes_Å3": {"Y": 14.8, "Ru": 28.6, "Al": 8.8}}, "structure": {"cell": {"a": 6.148, "c": 13.316}, "sites": [["Y", "4c", 0, 0.5, 0], ["Ru", "2a", 0, 0, 0], ["Ru", "4d", 0, 0.5, 0.25], ["Ru", "4e", 0, 0, 0.3167], ["Al", "2b", 0, 0, 0.5], ["Al", "16m", 0.2108, 0.2108, 0.1511]], "relaxed_in": "r²SCAN", "starting_structure": "a calculated one, made by putting other elements into a structure from the Materials Project or the Crystallography Open Database and relaxing it with the learned potential PET-OMat"}, "ground_state": {"method": "r²SCAN", "program": "our DFT code", "energy_above_hull_meV_per_atom": 4, "magnetic_order": "none"}, "run_times": {"this_property": ["Our DFT code, r²SCAN single point with Bader charges (16 atoms, 392 k-points): 82 s on 4 vCPUs (AMD EPYC)."]}}